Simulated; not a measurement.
{"formula": "Pr2Ru3Ge5", "space_group": "P4/mnc", "property": "core-level shift in X-ray photoemission", "of": {"line": "Ge 3d", "reference": "germanium, in space group 227"}, "method": {"name": "r²SCAN without spin–orbit coupling, with a core electron lifted to the Fermi level on one atom in a supercell of 80 atoms, and the valence electrons relaxed (ΔSCF). Our own script subtracts the reference crystal's result", "program": "VASP 6.6.1, with our DFT code and pydefect 0.10.1 for a charged supercell's images", "known_error": "In our tests on 43 lines of metals it missed the measured shifts by 0.3 eV on average, and Pd's and Pt's in intermetallics were about 0.6 too high."}, "notes": ["The reference is counted from its valence band's top, so the shift is higher than it would be from its Fermi level, by up to its gap. The reference's hole is corrected for its periodic images, and that is subtracted with it.", "The sites of Ge are numbered as the structure lists them, and a value without a site is the mean over its atoms.", "A positive shift is a higher binding energy than the reference's. The initial-state part is from the level's depth in the ground state, and the screening part is positive where the hole is screened less well than in the reference. Satellites, vibrations and surfaces are left out.", "The level's depth is from the crystal's own cell, and the screening part from two runs of the supercell with the same settings, with the hole and without. There the hole's atom is a species of its own, and the others may have softer PAW files.", "The reference was calculated at its measured structure.", "The remaining notes are on the crystal's structure and ground state.", "Pr is calculated as trivalent, with its 4f electrons held in the core, so their moment and levels are left out. Its PAW file is pslibrary's, regenerated with an added f projector that was set by agreement with VASP."], "structure": {"cell": {"a": 11.076, "c": 5.923}, "sites": [["Pr", "8h", 0.0704, 0.2342, 0], ["Ru", "4d", 0, 0.5, 0.25], ["Ru", "8h", 0.3557, 0.6238, 0], ["Ge", "4e", 0, 0, 0.2661], ["Ge", "8g", 0.1745, 0.6745, 0.25], ["Ge", "8h", 0.18, 0.4727, 0]], "relaxed_in": "r²SCAN", "starting_structure": "a measured one from the Crystallography Open Database"}, "values": {"binding_energy_from_the_fermi_level_eV": 28.73, "binding_energy_shift_eV": -0.63, "initial_state_part_eV": -0.31, "screening_part_eV": -0.33, "binding_energy_from_the_fermi_level_by_site_eV": {"Ge1": 28.64, "Ge2": 28.77, "Ge3": 28.73}, "binding_energy_shift_by_site_eV": {"Ge1": -0.72, "Ge2": -0.59, "Ge3": -0.63}, "initial_state_part_by_site_eV": {"Ge1": -0.4, "Ge2": -0.17, "Ge3": -0.39}, "screening_part_by_site_eV": {"Ge1": -0.32, "Ge2": -0.42, "Ge3": -0.24}, "counted_from": "the Fermi level", "reference_counted_from": "the valence band's top"}, "ground_state": {"method": "r²SCAN", "program": "our DFT code", "energy_above_hull_meV_per_atom": 0, "magnetic_order_without_4f_moments": "none"}, "run_times": {"this_property": ["Our DFT code, r²SCAN DFPT permittivity and Born charges with their ground state (2 atoms, 9×9×9 k-mesh, further k-points of its own for the field's response): 6 s on 4 vCPUs (AMD EPYC).", "pydefect, image-charge correction: 3 s on 4 vCPUs (AMD EPYC).", "Its runs, timed or not, include those on its reference."]}}